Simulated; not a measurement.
{"formula": "La2NiIrZn4", "space_group": "Amm2", "property": "surface energy and work function", "of": {"face": "(1 0 0)", "terminations": ["half a plane of Zn, with LaNi at 1.45 Å beneath it as cut", "half a plane of Zn, with Zn at 0.77 Å and LaIr at 2.36 Å beneath it as cut"]}, "method": {"name": "r²SCAN on a slab", "program": "dft", "known_error": "In our r²SCAN tests, work functions were 0.2 eV too low on average and up to 0.7 (37 faces of 16 crystals), and five elements' mean surface energies within 21% of measurement; compounds' are untested."}, "notes": ["The slab has no spin, so any moment that Ni would take up at the face is left out.", "The surface stress is rough: in our test on one face of a metal, it went from 0.8 to 1.9 N/m with the mesh and the thickness.", "The cut leaves half of one plane on each side, and a face that ends in a whole plane can have very different values.", "The cut breaks 22.4 La–Zn (3.15 to 3.30 Å), 9.9 Ni–Zn (2.54 Å), 7.5 Zn–Zn (2.78 to 2.90 Å), 5.0 La–La (3.99 Å) and 2.5 Ir–Zn (2.66 Å) bonds per nm², for the two new faces together.", "The slab's two sides differ, so its energy and stress are their means, and any pair of numbers is in the order of the terminations.", "The slab is bare and stoichiometric. A learned potential (PET-OMat) chose its cut and starting positions, from which r²SCAN relaxed it, with its middle held. A reconstruction may have been missed, and no other thickness was tried.", "The values leave out spin–orbit coupling."], "structure": {"cell": {"a": 7.626, "b": 4.051, "c": 9.928}, "sites": [["La", "2a", 0, 0, 0], ["La", "2b", 0.5, 0, 0.1167], ["Ni", "2a", 0, 0, 0.2688], ["Ir", "2b", 0.5, 0, 0.8418], ["Zn", "4c", 0.1902, 0, 0.7181], ["Zn", "4c", 0.2916, 0, 0.3929]], "relaxed_in": "r²SCAN", "starting_structure": "a calculated one from the Open Quantum Materials Database", "slab": {"atoms": 32, "thickness_A": 15.3, "surface_cell": {"a": 5.36, "b": 7.85, "gamma": 73.0}}}, "values": {"mean_surface_energy_J_per_m2": 1.24, "work_function_eV": [3.64, 3.71], "mean_tensile_surface_stress_averaged_over_directions_N_per_m": 0.7, "outer_atoms_move_out_from_slab_middle_A": [{"Zn": -0.29}, {"Zn": -0.22}]}, "ground_state": {"method": "r²SCAN", "program": "dft", "energy_above_hull_meV_per_atom": 10, "magnetic_order": "none"}, "notes_on_the_results": {"notes": ["Another cut of this face gives 1.14 J/m², as the mean of its two sides."]}, "run_times": {"this_property": ["The learned potential PET-OMat, first guess at the structure, which DFT may not use (8 atoms): 9 s on 4 vCPUs (AMD EPYC).", "The learned potential PET-OMat, screening and relaxations of candidate slabs, 3 runs (at most 112 atoms): from 45 s (1 face) to 4.3 min (13 faces) on 16 vCPUs (AMD EPYC), summing to 5.9 min.", "r²SCAN relaxation in a fixed cell, 4 runs (cell with vacuum): from 63 s (16 atoms, 81 k-points, 5 steps) to 3.8 min (32 atoms, 35 k-points, 6 steps) on 16 vCPUs, summing to 7.2 min.", "r²SCAN single point, 8 runs: from 17 s (8 atoms, 1,568 k-points) to 3.8 min (48 atoms, 48 k-points, cell with vacuum) on 16 vCPUs, summing to 13 min.", "Together these used 6.9 vCPU-hours.", "These runs were for 4 cuts of its faces together."]}}